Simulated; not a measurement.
{"material": "amorphous Nb₆₁Si₃₉ oxide", "family": "optical oxide films and glasses", "design": {"base": "Nb", "second": "Si", "second_percent": 39, "third": null, "third_percent": 0, "fourth": null, "fourth_percent": 0}, "nominal_atomic_percent": {"Nb": 18.46, "O": 69.74, "Si": 11.8}, "method": "One cell of this glass, which learned potentials quenched from the melt and DFT then relaxed. One cell's values scatter about the glass's. Springs kept the hot anions from pairing. So fast a quench leaves more disorder than a real glass has, and the composition may really crystallise or unmix. VASP then calculated the cells in r²SCAN+rVV10 at one k-point, without spin. A learned potential proposes how the ions follow a strain or a field, and directions in which it slides are pinned. That can leave one cell's modulus a fifth too high. The moduli are Voigt's averages, an upper bound. Neighbours are counted within 1.32 times the cation's usual distance to its three nearest anions, and their means are over the cations. The mean bond length averages each kind of bond's median. The formation energy is from the elements' crystals and molecules, with no correction. The electrons' responses are plain r²SCAN's. The spectrum is of independent electrons on a finer mesh, with the empty bands raised by HSE06's shift. Tauc's line is fitted where α is 30,000 to 200,000 per cm, and no gap is given where it ends well below the cells' lowest transitions. The index is at 633 nm, from ε∞ in a finite field, with that spectrum's dispersion.", "check_against_measurements": {"summary": "Against measurements on dense films and bulk glasses of oxides and oxynitrides, this method's mean error, and its root-mean-square error in a change, were: density 1% low and 5% (45 cases); Young's modulus 18% low and 21% (29 cases); index 1% high and 3% (34 cases); dielectric constant κ 3% low and 37% (76 cases); Tauc gap 13% low and 23% (31 cases, and 1 with no value). Over amorphous materials of all sorts, they were 1% high and 2% for 50 bond lengths, and 1% high and 13% for 53 coordination numbers. No formation energy or thermal conductivity was compared.", "properties": {"density": {"bar": "met", "least_change_taken_as_resolved": "12%"}, "Young's modulus": {"bar": "missed, with an error in a change of 21% (23% among films), against a bar of 11% and 64% for predicting no change", "least_change_taken_as_resolved": "26%"}, "refractive index": {"bar": "missed, with an error in a change of 4.1% among films, against a bar of 3.5% and 19% for predicting no change", "least_change_taken_as_resolved": "7%"}, "dielectric constant κ": {"bar": "missed, with an error in a change of 37% (45% among films), against a bar of 15% and 90% for predicting no change", "least_change_taken_as_resolved": "57%"}, "Tauc gap": {"bar": "missed, with an error in a change of 23%, against a bar of 9% and 39% for predicting no change", "least_change_taken_as_resolved": "26%"}, "mean bond length": {"bar": "missed, with an error in a change of 2.7% among films, against a bar of 2% and 22% for predicting no change", "least_change_taken_as_resolved": "4%"}, "mean coordination number": {"bar": "missed, with an error in a change of 13% (15% among films), against a bar of 10% and 69% for predicting no change", "least_change_taken_as_resolved": "17%"}}}, "atoms_in_the_cell": {"Nb": 18, "O": 69, "Si": 12}, "density_g_per_cm3": 3.221, "youngs_modulus_gpa": 46.027, "mean_coordination": 4.833, "mean_bond_length_angstrom": 1.828, "formation_energy_ev_per_atom": -2.852, "static_dielectric_constant": 11.587, "refractive_index": 1.814, "tauc_gap_ev": 4.545, "bulk_modulus_gpa": 26.212, "shear_modulus_gpa": 19.061, "electronic_dielectric_constant": 3.165, "hse06_gap_between_levels_at_gamma_ev": 4.415, "failures": [], "structure_from_the_learned_potential": {"cubic_cell_side_angstrom": 11.728, "positions_angstrom": {"Nb": [[9.985, 5.792, 0.025], [10.574, 7.508, 3.078], [3.612, 4.251, 9.796], [0.313, 8.843, 0.168], [10.703, 0.267, 1.902], [10.958, 2.843, 6.888], [1.782, 8.297, 6.783], [11.279, 10.2, 5.439], [9.884, 5.517, 7.63], [0.599, 1.337, 4.223], [0.785, 6.417, 9.88], [8.238, 8.362, 5.671], [7.692, 11.206, 0.517], [11.236, 11.611, 10.596], [3.77, 1.794, 3.546], [6.817, 10.169, 9.057], [7.854, 2.975, 11.064], [5.266, 9.461, 6.293]], "O": [[11.085, 1.874, 2.871], [0.179, 9.83, 10.279], [9.945, 6.032, 1.828], [3.839, 7.697, 1.13], [8.981, 11.491, 2.136], [5.582, 5.159, 4.331], [3.939, 5.937, 10.757], [3.763, 8.421, 6.446], [4.209, 3.4, 11.422], [4.161, 5.652, 6.135], [10.123, 4.49, 6.075], [3.974, 3.116, 4.893], [4.932, 0.32, 3.45], [10.83, 7.473, 11.164], [1.062, 0.757, 9.972], [2.89, 2.534, 9.218], [2.492, 0.865, 5.097], [2.705, 5.17, 3.948], [10.859, 3.989, 8.369], [10.296, 0.009, 8.942], [6.649, 5.028, 6.866], [6.829, 3.739, 9.709], [4.9, 5.378, 1.354], [1.823, 7.734, 8.452], [9.308, 3.957, 11.582], [0.267, 2.868, 5.222], [0.393, 6.341, 3.298], [6.649, 3.604, 0.701], [0.719, 2.101, 7.757], [9.422, 9.931, 5.544], [2.548, 0.294, 7.782], [2.683, 7.745, 3.536], [7.499, 1.261, 0.28], [3.981, 9.815, 2.653], [11.667, 5.152, 11.062], [11.704, 11.248, 3.503], [9.141, 7.23, 6.697], [6.415, 10.794, 10.756], [10.672, 1.184, 0.183], [7.59, 8.574, 9.694], [8.378, 5.116, 8.52], [7.165, 9.459, 6.912], [1.683, 9.065, 1.504], [2.061, 1.703, 2.864], [10.675, 8.629, 1.671], [8.726, 1.914, 9.72], [11.489, 8.72, 4.239], [1.952, 5.108, 9.258], [11.544, 0.353, 5.797], [6.36, 6.39, 9.183], [1.469, 6.82, 5.661], [6.008, 7.39, 11.565], [8.864, 7.746, 3.956], [9.151, 10.713, 11.281], [11.126, 6.618, 8.566], [9.435, 1.741, 7.175], [6.475, 10.468, 1.899], [4.348, 11.096, 6.122], [11.719, 10.81, 0.73], [8.349, 6.429, 11.026], [4.901, 4.454, 8.54], [5.179, 9.886, 8.308], [4.559, 2.868, 2.227], [11.704, 9.093, 6.894], [7.728, 11.675, 8.309], [1.587, 7.608, 11.092], [6.351, 7.418, 5.712], [5.94, 9.777, 4.455], [1.875, 10.2, 5.918]], "Si": [[2.778, 11.508, 6.272], [4.032, 4.737, 4.765], [1.844, 1.438, 8.706], [4.656, 6.605, 0.308], [5.086, 3.813, 0.999], [9.012, 0.904, 8.514], [5.385, 10.494, 3.084], [5.784, 5.886, 5.815], [3.048, 8.584, 2.192], [1.793, 6.511, 4.078], [6.601, 4.915, 8.528], [7.082, 7.181, 10.376]]}}, "structure_relaxed_by_dft": {"cubic_cell_side_angstrom": 11.709, "positions_angstrom": {"Nb": [[9.971, 5.771, 0.028], [10.552, 7.517, 3.073], [3.605, 4.237, 9.784], [0.306, 8.842, 0.178], [10.688, 0.27, 1.876], [10.939, 2.829, 6.849], [1.767, 8.271, 6.783], [11.276, 10.2, 5.451], [9.884, 5.506, 7.623], [0.614, 1.336, 4.185], [0.795, 6.406, 9.874], [8.228, 8.354, 5.675], [7.683, 11.172, 0.523], [11.182, 11.586, 10.554], [3.779, 1.801, 3.549], [6.787, 10.159, 9.042], [7.866, 2.953, 11.044], [5.248, 9.436, 6.286]], "O": [[11.089, 1.879, 2.824], [0.157, 9.808, 10.254], [9.914, 6.056, 1.822], [3.816, 7.692, 1.13], [8.97, 11.47, 2.141], [5.563, 5.154, 4.32], [3.923, 5.933, 10.738], [3.735, 8.4, 6.411], [4.207, 3.399, 11.412], [4.151, 5.639, 6.142], [10.121, 4.489, 6.055], [3.958, 3.108, 4.915], [4.941, 0.323, 3.459], [10.81, 7.47, 11.167], [1.037, 0.745, 9.944], [2.885, 2.521, 9.211], [2.487, 0.869, 5.086], [2.692, 5.157, 3.943], [10.836, 3.966, 8.349], [10.273, 11.69, 8.878], [6.642, 4.988, 6.845], [6.841, 3.711, 9.677], [4.9, 5.382, 1.357], [1.837, 7.722, 8.456], [9.316, 3.933, 11.582], [0.275, 2.869, 5.182], [0.388, 6.348, 3.274], [6.653, 3.601, 0.689], [0.719, 2.095, 7.725], [9.418, 9.915, 5.557], [2.548, 0.289, 7.775], [2.685, 7.731, 3.553], [7.504, 1.248, 0.288], [3.965, 9.808, 2.658], [11.662, 5.139, 11.055], [11.706, 11.243, 3.495], [9.142, 7.219, 6.693], [6.407, 10.783, 10.742], [10.628, 1.185, 0.156], [7.58, 8.566, 9.67], [8.367, 5.127, 8.501], [7.15, 9.447, 6.907], [1.657, 9.047, 1.538], [2.086, 1.708, 2.834], [10.637, 8.654, 1.671], [8.738, 1.896, 9.697], [11.468, 8.728, 4.236], [1.945, 5.086, 9.238], [11.505, 0.384, 5.777], [6.342, 6.373, 9.162], [1.436, 6.786, 5.664], [6.001, 7.384, 11.542], [8.852, 7.745, 3.959], [9.157, 10.688, 11.261], [11.108, 6.614, 8.579], [9.397, 1.747, 7.134], [6.462, 10.443, 1.9], [4.342, 11.075, 6.11], [0.029, 10.819, 0.718], [8.345, 6.411, 10.988], [4.895, 4.434, 8.527], [5.147, 9.843, 8.298], [4.582, 2.882, 2.247], [11.675, 9.046, 6.891], [7.692, 11.659, 8.28], [1.586, 7.604, 11.094], [6.342, 7.397, 5.723], [5.929, 9.741, 4.453], [1.848, 10.19, 5.913]], "Si": [[2.772, 11.489, 6.262], [4.016, 4.73, 4.768], [1.831, 1.433, 8.692], [4.643, 6.606, 0.308], [5.092, 3.816, 1.001], [8.992, 0.897, 8.472], [5.374, 10.475, 3.091], [5.775, 5.867, 5.811], [3.036, 8.571, 2.206], [1.779, 6.5, 4.081], [6.588, 4.892, 8.512], [7.073, 7.17, 10.349]]}}, "run_times": ["melt and quench on the learned potential PET-MAD-S 1.6 (with VASP's single points, to correct its pressure), 6 runs (96 to 99 atoms): 7,385 to 14,129 s each on 4 vCPUs (AMD EPYC).", "r²SCAN+rVV10 relaxation in VASP, 6 runs (96 to 99 atoms): 502 to 1,706 s each on 16 vCPUs (AMD EPYC, Intel Xeon).", "r²SCAN response to a field in VASP, 4 runs (96 to 99 atoms): 2,248 to 3,239 s each on 16 vCPUs (AMD EPYC, Intel Xeon).", "r²SCAN response to a field in VASP (again, by damped steps, as the Born charges had missed their sum rule), 3 runs (96 to 99 atoms): 2,039 to 6,392 s each on 16 vCPUs (AMD EPYC, Intel Xeon).", "r²SCAN+rVV10 force constants in VASP, 4 runs (96 to 99 atoms): 432 to 1,193 s each on 16 vCPUs (AMD EPYC, Intel Xeon).", "r²SCAN+rVV10 elastic constants in VASP, with no result: 1,373 s on 16 vCPUs (AMD EPYC).", "HSE06 levels in VASP, 4 runs (96 to 99 atoms): 256 to 433 s each on 16 vCPUs (AMD EPYC, Intel Xeon).", "r²SCAN optical spectrum in VASP, 4 runs (96 to 99 atoms): 895 to 1,356 s each on 16 vCPUs (AMD EPYC, Intel Xeon).", "r²SCAN+rVV10 elastic constants in VASP, 5 runs (96 to 99 atoms): 968 to 2,365 s each on 16 vCPUs (AMD EPYC)."]}